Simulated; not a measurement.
{"formula": "Cs2MgCdBi2", "space_group": "P-4m2", "property": "spin–orbit splittings at the band edges", "method": {"name": "r²SCAN with spin–orbit coupling", "program": "dft", "known_error": "In our tests on 11 semiconductors with no atom heavier than tellurium, r²SCAN's split-off energies were typically 5% under the measured ones (in Carrier and Wei, arXiv:cond-mat/0403409), while its gaps are usually too narrow, and its spin splittings have had only one test against measurement (Sakano et al., arXiv:1205.3005)."}, "notes": ["The bands, and so the gap, were made self-consistent with spin–orbit coupling, with no atom moved.", "The remaining notes are on the crystal's structure and ground state.", "Without spin–orbit coupling, the gap in r²SCAN+rVV10 of a compound of Pb, Bi or Po can be far wider than the real one, as it is in PbTe and Bi₂Te₃.", "With spin–orbit coupling a gap in r²SCAN+rVV10 is usually too narrow, so it needn't be nearer the real one than the gap without."], "structure": {"cell": {"a": 4.995, "c": 9.039}, "sites": [["Cs", "2g", 0, 0.5, 0.352], ["Mg", "1a", 0, 0, 0], ["Cd", "1b", 0.5, 0.5, 0], ["Bi", "2g", 0, 0.5, 0.8115]], "relaxed_in": "r²SCAN+rVV10", "starting_structure": "a calculated one from the Open Quantum Materials Database"}, "values": {"r²SCAN_gap_without_the_coupling_eV": 0.28, "r²SCAN_gap_with_the_coupling_eV": 0.0}, "ground_state": {"method": "r²SCAN+rVV10", "program": "dft", "energy_above_hull_meV_per_atom": 0, "magnetic_order": "none"}, "notes_on_the_results": {"notes": ["With the coupling any gap is under 0.05 eV in this functional, so there are no band edges to tell of."]}, "run_times": {"this_property": ["r²SCAN single point, 2 runs (6 atoms): 7 s (75 k-points) and 10 s (192 k-points) on 4 vCPUs.", "r²SCAN single point with band energies, 3 runs (6 atoms, 100 k-points): from 7 s (bands at 14 k-points) to 18 s (bands at 79 k-points) on 4 vCPUs, summing to 34 s.", "r²SCAN+SOC single point with band energies (6 atoms, 64 k-points, with a search for the band edges over many further k-points): 22 s on 16 vCPUs (AMD EPYC).", "Together these used 9.3 vCPU-minutes."]}}